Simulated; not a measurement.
{"formula": "C36H26N8", "space_group": "P-1", "property": "orbital make-up of the electronic states", "method": {"name": "r²SCAN+rVV10, with Löwdin's projections of the states", "program": "our DFT code", "known_error": "In our tests on 61 crystals, our DFT code and VASP agreed within 0.05 eV on a centre and 1 point on a share nine times in ten, but another choice of orbitals often changes a share by 10 to 60% of itself, and typically moves a centre by 0.1 eV, or by 0.3 for an early metal's d and 0.7 for a metal's p."}, "notes": ["Our DFT code projects the states on free atoms' orbitals, made orthogonal by Löwdin's method, and our own script averages over energy, so counts and shares are approximate.", "A shell's centre is the mean energy of the middle 80% of its filled states, over all its element's atoms, and its marks are the means around their 10% and 90% points. Its count includes its share of the bonds, so a formally empty shell has one too.", "What a shell has below the lowest energy that is counted, as in the 2s bands of N, O and F, is left out, so its count can be short.", "Energies are from the valence-band top, and states are counted down to −12 eV. A shell may have gaps between its marks, so its centre is a mean and needn't be a level. Weight in a distant band can pull a mark far out, and the centre too.", "The shares of the highest filled and the lowest empty state are means over any states that are degenerate with them. Those within 0.3 eV can differ, since a flatter band nearby can outweigh that state.", "The rest of the states lies in shells that aren't named, such as most elements' outer s, or in no orbital, as between the atoms."], "caution": "The crystal's structure or ground state is in some doubt; see the notes after the results.", "values": {"filled_shells": {"C 2p": {"electrons_per_atom": 2.7, "centre_eV": -4.89, "lower_mark_eV": -9.5, "upper_mark_eV": -1.0}, "H 1s": {"electrons_per_atom": 0.7, "centre_eV": -5.63, "lower_mark_eV": -9.5, "upper_mark_eV": -2.9}, "N 2p": {"electrons_per_atom": 3.5, "centre_eV": -4.33, "lower_mark_eV": -9.8, "upper_mark_eV": -0.9}}, "shares_within_0.3_eV_of_the_valence_band_top_percent": {"C 2p": 79, "N 2p": 19, "the rest": 1}, "shares_within_0.3_eV_of_the_conduction_band_bottom_percent": {"C 2p": 65, "N 2p": 32, "the rest": 3}, "shares_of_the_highest_filled_state_percent": {"C 2p": 78, "N 2p": 21, "the rest": 1}, "shares_of_the_lowest_empty_state_percent": {"C 2p": 63, "N 2p": 34, "the rest": 3}}, "structure": {"cell": {"a": 5.621, "b": 8.481, "c": 14.342, "alpha": 103.97, "beta": 91.34, "gamma": 95.3}, "sites": [["C", "2i", -0.0003, 0.0217, 0.2882], ["C", "2i", 0.0078, 0.8718, 0.0918], ["C", "2i", 0.0173, 0.8966, 0.61], ["C", "2i", 0.0773, 0.3101, 0.5358], ["C", "2i", 0.1417, 0.2346, 0.4425], ["C", "2i", 0.1776, 0.1734, 0.8541], ["C", "2i", 0.1822, 0.0989, 0.757], ["C", "2i", 0.1879, 0.0648, 0.2336], ["C", "2i", 0.1906, 0.9901, 0.1362], ["C", "2i", 0.2168, 0.5649, 0.6593], ["C", "2i", 0.2433, 0.8638, 0.4743], ["C", "2i", 0.3023, 0.5472, 0.1839], ["C", "2i", 0.3248, 0.6507, 0.8346], ["C", "2i", 0.3431, 0.4481, 0.0946], ["C", "2i", 0.3668, 0.5518, 0.7448], ["C", "2i", 0.3989, 0.4403, 0.4968], ["C", "2i", 0.4478, 0.5471, 0.2637], ["C", "2i", 0.4693, 0.6504, 0.9145], ["H", "2i", 0.0092, 0.8152, 0.0155], ["H", "2i", 0.027, 0.5543, 0.6744], ["H", "2i", 0.157, 0.6246, 0.1924], ["H", "2i", 0.1798, 0.7286, 0.8416], ["H", "2i", 0.2311, 0.4489, 0.0321], ["H", "2i", 0.2643, 0.6842, 0.6452], ["H", "2i", 0.3193, 0.2674, 0.8868], ["H", "2i", 0.327, 0.1325, 0.715], ["H", "2i", 0.3296, 0.1577, 0.2673], ["H", "2i", 0.336, 0.0259, 0.0949], ["H", "2i", 0.4002, 0.9085, 0.4416], ["H", "2i", 0.4103, 0.6229, 0.3328], ["H", "2i", 0.4349, 0.727, 0.9842], ["N", "2i", 0.1116, 0.7338, 0.4198], ["N", "2i", 0.2077, 0.9435, 0.5643], ["N", "2i", 0.2416, 0.4424, 0.5699], ["N", "2i", 0.344, 0.3178, 0.4204]], "relaxed_in": "r²SCAN+rVV10", "starting_structure": "a measured one from the Crystallography Open Database"}, "ground_state": {"method": "r²SCAN+rVV10", "program": "our DFT code", "energy_above_hull_meV_per_atom": 199, "magnetic_order": "none"}, "notes_on_the_results": {"notes": ["The remaining notes are on the crystal's structure and ground state.", "In our tests on crystals of molecules, so narrow a gap in r²SCAN+rVV10 was typically 25 to 40% narrower than HSE06's, which may itself be too narrow."]}, "run_times": {"this_property": ["Our DFT code, r²SCAN+rVV10 single point with density of states (70 atoms, 45 k-points, 280-point k-mesh for the density of states): 7.6 min on 16 vCPUs (Intel Xeon)."]}}